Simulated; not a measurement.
{"formula": "C2H4CdN8O2", "space_group": "P-1", "property": "point defect", "of": {"defect": "Cd vacancy", "site_is_one_of": [["Cd", "2i", 0.2316, 0.4733, 0.2798], ["Cd", "2i", 0.2362, 0.9959, 0.2104]]}, "method": {"name": "r²SCAN+rVV10 supercell at one k-point, searched from several starting structures in PBEsol, corrected for its size, and set against HSE06's band edges", "program": "VASP 6.6.1, with our DFT code for the band edges and the permittivity, and pydefect 0.10.1 for the correction"}, "notes": ["Charges from +2 to −2 were calculated, in a supercell of 136 atoms whose images lie 8.9 Å apart. There, at one mean-value k-point, away from Γ, VASP relaxed 17 defect structures with PBEsol, and then, with r²SCAN+rVV10, the best at each charge that the defect held. A relaxation stops, often at its first step in the second functional, once it is predicted to gain under 4 meV more in the first or 8 meV in the second, and that gain is counted. One that runs out of steps may have up to 50 meV left. The size correction (after Kumagai and Oba) uses a static permittivity of 4.8 to 5.8 by axis.", "Each charge's spin was chosen at a k-point that splits degenerate levels, and in PBEsol unless another came close there, so a higher one may be the true one.", "The remaining notes are on the crystal's structure and ground state.", "The gap in r²SCAN+rVV10 is typically 20 to 30% too narrow, by our tests."], "caution": "Some of these results are doubtful; see the notes after them.", "structure": {"cell": {"a": 6.518, "b": 8.926, "c": 13.06, "alpha": 75.16, "beta": 81.02, "gamma": 68.21}, "sites": [["Cd", "2i", 0.2316, 0.4733, 0.2798], ["Cd", "2i", 0.2362, 0.9959, 0.2104], ["C", "2i", 0.2355, 0.642, 0.0382], ["C", "2i", 0.2417, 0.4796, 0.0364], ["C", "2i", 0.2603, 0.9807, 0.4533], ["C", "2i", 0.2649, 0.8175, 0.4552], ["O", "2i", 0.1465, 0.4175, 0.6959], ["O", "2i", 0.1464, 0.9507, 0.7475], ["O", "2i", 0.3687, 0.1153, 0.812], ["O", "2i", 0.3789, 0.6167, 0.7525], ["N", "2i", 0.2204, 0.6863, 0.13], ["N", "2i", 0.2239, 0.3714, 0.1262], ["N", "2i", 0.2248, 0.8395, 0.1013], ["N", "2i", 0.2369, 0.2378, 0.0945], ["N", "2i", 0.2407, 0.8852, 0.9976], ["N", "2i", 0.2477, 0.1987, 0.4951], ["N", "2i", 0.2479, 0.7627, 0.9553], ["N", "2i", 0.249, 0.0456, 0.5362], ["N", "2i", 0.2557, 0.5755, 0.5], ["N", "2i", 0.2569, 0.2241, 0.3916], ["N", "2i", 0.2622, 0.2637, 0.9905], ["N", "2i", 0.2584, 0.6978, 0.5398], ["N", "2i", 0.266, 0.4158, 0.9514], ["N", "2i", 0.2608, 0.6196, 0.3966], ["N", "2i", 0.2642, 0.0895, 0.362], ["N", "2i", 0.2668, 0.7722, 0.3651], ["H", "2i", 0.1875, 0.9786, 0.67], ["H", "2i", 0.1994, 0.4282, 0.6209], ["H", "2i", 0.228, 0.3051, 0.7341], ["H", "2i", 0.2296, 0.8327, 0.7724], ["H", "2i", 0.315, 0.6276, 0.6864], ["H", "2i", 0.2901, 0.0453, 0.8019], ["H", "2i", 0.3269, 0.5397, 0.8087], ["H", "2i", 0.3243, 0.1335, 0.8847]], "relaxed_in": "r²SCAN+rVV10", "starting_structure": "a measured one from the Crystallography Open Database"}, "values": {"stable_charges": null, "transition_levels": null, "formation_energy_with_fermi_level_at_valence_band_top_eV": null, "formation_energy_with_fermi_level_in_mid_gap_eV": null}, "ground_state": {"method": "r²SCAN+rVV10", "program": "our DFT code", "energy_above_hull_meV_per_atom": 214, "magnetic_order": "none"}, "notes_on_the_results": {"notes": ["The band edges are HSE06's, by our DFT code, 4.8 eV apart. Aligned by the mean electrostatic potential, HSE06's valence-band top lies 0.37 eV below r²SCAN+rVV10's, and its conduction-band bottom 0.52 eV above r²SCAN+rVV10's, whose gap is 3.96 eV with the supercell's settings. Unless it is said below, a deep level stays put while those edges move, so its depth changes by that edge's shift.", "The defect's levels aren't settled, since at a charge of +2, +1, 0 and −2 a run didn't finish or didn't settle.", "The study goes on without counting those runs of the defect, so none of the numbers below is settled. That leaves no calculated state at a charge of +1, though one there may be stable. It may lie far lower, so any formation energy below may be far too high, and any charge beyond those that were calculated is a guess. As the Fermi level rises through the gap, the defect's charge goes from 0 to −1, then −2. (0/−1) lies 0.63 eV above the valence-band top and 4.22 eV below the conduction-band bottom. (−1/−2) lies 1.30 eV above the valence-band top and 3.55 eV below the conduction-band bottom. At a charge of 0 and −1 the hole has a wide orbital made of the band's own states, so that hole's energy is counted from the valence-band top, and moves with it from r²SCAN to HSE06. But one of the defect's orbitals is on the border between those that move with their band edge and those that don't, which leaves its acceptor level (between 0.25 and 0.63 eV above the valence-band top), its deepest level (between 1.30 and 1.68 eV from the nearer band edge) and its level (−1/−2) unsettled.", "At a charge of 0, with two unpaired electrons, its 2 nearest O (at first 2.29 to 2.37 Å away) move about 0.2 Å outwards, and its 4 nearest N (at first 2.29 to 2.42 Å away) move by under 0.05 Å on average. At a charge of −1, with one unpaired electron and 67% of the atoms' spin on two C and five N, its 2 nearest O (at first 2.29 to 2.37 Å away) move about 0.25 Å outwards, and its 4 nearest N (at first 2.29 to 2.42 Å away) move by up to 0.1 Å outwards and 0.2 Å inwards. At a charge of −2, its 2 nearest O (at first 2.29 to 2.37 Å away) move about 0.45 Å outwards, and its 4 nearest N (at first 2.29 to 2.42 Å away) move by up to 0.1 Å outwards and 0.1 Å inwards.", "Formation energy, not settled: 4.37 eV with the Fermi level in mid-gap (7.28 eV at the valence-band top and −0.48 eV at the conduction-band bottom), with a chemical potential, counted from the element at 0 K, of −0.16 eV for Cd, in equilibrium with solid CdO from the Materials Project, solid CdCO₃ from the Materials Project, solid C₃H₆N₆ and solid NH₄CH₂O₂N from the Materials Project. By these energies the crystal can't form from H₂, N₂ and O₂ at 1000 K and 1 bar (−0.71 eV for H, −1.03 eV for N and −1.10 eV for O), so, of the growths that its competing phases allow, the one that needs the least of those gases is taken, whether or not it is the best. Where the energy is below zero, the defect would form until it had moved the Fermi level. These energies put the crystal 201 meV per atom above its competing phases of other formulas, so it is taken as level with them, which narrows the chemical potentials' range or fixes them.", "At a charge of −1 the defect can capture an electron from the conduction-band bottom, which frees 3.55 eV. Its luminescence isn't settled, since its level (−1/−2) turns on whether one of its orbitals moves with a band edge, which is in doubt, so these numbers are only for information. The atoms then move, by 3.1 amu^½ Å in mass-weighted distance, and give 0.60 eV to phonons, so the emission peaks at 2.94 eV. Of that relaxation, 0.15 eV is the correction for the cell's size, mostly for the ions' polarisation beyond it. The motion and its forces are only those within the cell. By the forces that set off that motion, the phonons' mean energy is 125 meV, and so the Huang–Rhys factor is 4.8. That makes the band 0.65 eV wide at half its height in the cold, and 0.65 eV at 300 K. The two states' parabolas cross 3.6 eV up, which is the classical barrier to capture without light. Any error in HSE06's gap passes into these energies.", "At a charge of +2, +1, 0 and −2 at least one starting structure didn't settle, or rearranged the whole cell, and is left out. It didn't settle on every site, so a lower one may have been missed."], "on_the_method": {"known_error": "This sort of defect wasn't checked systematically, but donors' levels deeper than 0.1 eV were 0.4 eV from measured ones on average, and anion vacancies' 0.6 eV; formation energies were 0.5 eV off for Schottky and Frenkel pairs, nearly all in halides, and a like calculation of neutral oxygen vacancies was 0.8 eV off."}}, "run_times": {"this_property": ["Our DFT code, r²SCAN single point, 2 runs (68 atoms): 10 s (18 k-points) and 26 s (72 k-points) on 16 vCPUs (AMD EPYC).", "Our DFT code, r²SCAN single point with band energies, 3 runs (68 atoms): from 19 s (32 k-points, bands at 4 k-points) to 34 s (18 k-points, bands at 70 k-points) on 16 vCPUs, summing to 84 s.", "Our DFT code, HSE06 single point with band energies (68 atoms, 12 k-points, bands at 1 k-point): 3.1 min on 32 vCPUs (Intel Xeon).", "Our DFT code, r²SCAN DFPT Γ-point phonons, permittivity and Born charges with their ground state (68 atoms, 18 k-points, further k-points of its own for the field's response): 3.7 min on 16 vCPUs (AMD EPYC).", "pydefect, finite-size charge corrections, 12 runs: 2 to 4 s each on 4 vCPUs, summing to 37 s.", "Its runs, timed or not, include those on the perfect crystal, and any on an element, but not those behind its hull of competing phases."]}}